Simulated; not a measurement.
{"subject": "β-Ga₂O₃ with Mn on 1.67% of the Ga sites (6.3×10²⁰ cm⁻³)", "series": ["Dopants on 1.67% of the Ga sites of β-Ga₂O₃ (6.3×10²⁰ cm⁻³)", "Mn on Ga in β-Ga₂O₃"], "host": {"name": "β-Ga₂O₃", "space_group": "C2/m", "conventional_vectors_ang": {"a": [12.256, 0.0, 0.005], "b": [0.0, 3.04, 0.0], "c": [-1.389, 0.0, 5.641]}, "about": "Its lattice was relaxed beforehand in our DFT code, with r²SCAN.", "conduction_edge_at": "Γ", "valence_edge_at": "a point 0.70 Å⁻¹ from Γ"}, "cell": {"about": "One neutral dopant in a periodic cell with the undoped lattice, so the dopants form an ordered array, all of them substitutional, with no pairs, clusters or compensating defects. It doesn't show whether so much can be dissolved, or how much of it would be active in a real sample. In particular, one neutral dopant can't form a negative DX centre by taking another's electron.", "formula": "Ga59O90Mn", "nearest_dopants_apart_ang": 12.1, "vectors_ang": [[7.517, 7.599, -5.638], [7.517, -7.599, -5.638], [-10.868, 0.0, -5.646]]}, "structure": {"method": "r²SCAN in VASP 6.6.1 (our patched build), on a k-mesh of 3×3×3, through Γ, with our own optimiser. PBEsol first relaxed 14 starts with no symmetry in a cell of 60 atoms: the dopant on each of the 2 distinct sites, and on the best one or two, with its neighbours moved out or in, with a bond broken in either of two ways, and shaken. r²SCAN then relaxed the lowest few there, each with the symmetry that it nearly had, and the best once more with no symmetry and a bond stretched. That search was repeated in a cell of 30 atoms, where free electrons cost more, and its best form, if new, was tried too. The lowest, and up to five others that might be lower at this concentration, were then relaxed in this cell. A form with less symmetry is taken only if it's lower by about 0.03 eV. In r²SCAN, a dopant whose valence differs from the replaced atom's began with a moment, and unless one is given lost it, or was lower without it. A hybrid's own relaxation, which wasn't run, might trap a carrier that this leaves free.", "known_error": "The search can miss a lower form for a dopant with two or more spare electrons. ", "site": "Ga 4i, beside 6 O", "point_group": "m", "keeps_the_site's_symmetry": true, "dopant's_move_ang": 0.01, "bonds_ang": ["O 1.903", "O 1.934", "O 2.007", "O 2.007", "O 2.137", "O 2.137"], "moment_bohr_magnetons": 4.0, "the_replaced_atom's_bonds_ang": ["O 1.938", "O 1.945", "O 1.945", "O 2.012", "O 2.073", "O 2.073"], "atoms_near_the_dopant_ang": ["Mn 0.000 0.000 0.000", "O 1.869 0.000 0.357", "O -1.822 0.000 -0.648", "O -0.372 1.582 1.178", "O -0.372 -1.582 1.178", "O 0.176 -1.581 -1.427", "O 0.176 1.581 -1.427", "Ga 0.008 3.057 -0.002", "Ga 0.008 -3.057 -0.002", "Ga -1.689 -1.542 -2.105", "Ga -1.689 1.542 -2.105", "Ga -3.196 0.000 0.638", "Ga 0.121 1.531 2.938", "Ga 0.121 -1.531 2.938", "Ga 2.900 -1.524 0.623", "Ga 2.900 1.524 0.623", "O 1.112 0.000 3.215", "Ga 1.516 -1.528 -2.713", "Ga 1.516 1.528 -2.713", "O 2.498 0.000 -2.402", "O -1.347 0.000 -3.237", "O 1.918 3.049 0.334", "O 1.918 -3.049 0.334", "O -2.720 0.000 2.406", "O -1.883 3.054 -0.699", "O -1.883 -3.054 -0.699"], "other_forms": [{"energy_over_it_eV": 0.0, "site": "Ga 4i, beside 6 O", "point_group": "1", "keeps_the_site's_symmetry": false, "dopant's_move_ang": 0.02, "bonds_ang": ["O 1.917", "O 1.938", "O 1.960", "O 2.039", "O 2.067", "O 2.204"], "moment_bohr_magnetons": 4.0}, {"energy_over_it_eV": 0.56, "site": "Ga 4i, beside 6 O", "point_group": "m", "keeps_the_site's_symmetry": true, "dopant's_move_ang": 0.06, "bonds_ang": ["O 1.914", "O 1.948", "O 1.948", "O 1.951", "O 2.033", "O 2.033"], "moment_bohr_magnetons": 2.0}], "notes": ["Another site or form lies close, and the other methods might prefer it."]}, "lattice_strain": {"method": "r²SCAN in VASP 6.6.1 (our patched build): the doped cell's stress, less the undoped cell's and corrected for the plane waves' cutoff and the forces left on its atoms, over the host's stiffness. This is the strain that would free the cell, to first order, averaged over the dopant's orientations. It includes the free carriers' own effect. The bands below are at the undoped lattice, and the gap's further change is the undoped host's under this strain, in r²SCAN.", "known_error": "Against measured lattices, for 17 dopants in Si, Ge, diamond, GaAs, GaSb and two oxides, the median error in the strain over the dopants' density was 0.25 Å³, or 9%, with every sign right, which passed our check. In those oxides, Nb's in SrTiO₃ was 1% too large, and Sn's in In₂O₃ 37% too small. It has no layered host.", "mean_linear_strain_percent": 0.025, "by_axis_percent": {"along a": -0.158, "along b": 0.148, "normal to a and b": 0.085}, "linear_strain_over_the_dopants'_density_ang3": 0.39, "gap's_further_change_eV": -0.005}, "bands": {"method": "Each method is a self-consistent run in VASP 6.6.1 (our patched build) on the structure above, with a Gaussian smearing of 0.08 eV and no spin–orbit coupling. Our own script unfolds its orbitals by projecting them on the host's Bloch states. A doped cell's band edge is where most of the weight of the host's edge state has gone, so the dopant's own states may lie in the gap beyond it. Where the dopant splits degenerate states, an edge or valley is the mean of those that fold onto one k-point of the cell. Changes are from the same cell with no dopant, and an edge's own shift is against the mean potential at the cores of the host's atoms beyond the dopant's neighbours. A share on an atom is that of the weight within all the atoms' spheres. Carriers count as free where over half of their orbital (or 35%, if that gives a whole number of them) lies on the host's few states nearest the edge, or nearly all on its nearest dozen, and the edge itself holds some. Two filled orbitals that share one such state evenly count as one. The plane waves reach 430 eV, with the PAW files Ga_d_GW, Mn_pv and O_GW. The array folds host states near the conduction edge onto each other, and the dopant's self-consistent potential mixes them. The scattering potential is the root-mean-square matrix element between those that first become nearly level, about 0.92 eV from the edge and 0.56 Å⁻¹ apart, times the cell's volume. Where a second band is nearly level at the same wavevector, the mean includes the element with it too, which may be zero by symmetry. In the Born approximation the rate of scattering between them goes as its square. It isn't a mobility, and says nothing of scattering between other states. It's left out where the dopant mixes them strongly with further levels. Levels are from the doped cell's valence edge, and their ranges are over the k-points that were run. The dopant's own are the states with over a quarter of their weight on it, within the energies that were looked at. For these levels, an edge that isn't well defined is taken as the undoped cell's, aligned by the potential at the cores, or, in a cell with no free carriers or partly filled band, as its lowest empty level, if that is higher.", "known_error": "Which of a dopant's carriers are bound, and its own levels, weren't checked against measurements, and one dopant in a cell can't be a mixture of charge states. Mo on 6.25% of In₂O₃'s In sites has no free electrons here in HSE06, though measured Mo-doped films have 2 to 5×10²⁰ cm⁻³. In our tests on F in ZnO and Al in Si, a cutoff of 620 eV with finer grids moved the meta-GGAs' change of gap, Fermi level and mass by at most 1%. For Al in 54 atoms of Si, a finer k-mesh moved HSE06's by 3%, 1% and under 1%. The array's shape matters. For 147 dopants in two shapes of cell, scaled to one concentration, r²SCAN's change of gap differed by a median of 0.012 eV (28% of it), and for one in ten by over 0.04 eV, or more than its own size. ", "r²SCAN, a meta-GGA": {"k_mesh": "3×3×3, through Γ", "spin": "It was started with a moment, and the array's moments are all parallel. An edge's level is the two spins' mean.", "outcome": "It gives no free carriers.", "moment_bohr_magnetons": {"cell": 4.0, "in_the_dopant's_sphere": 3.7, "in_its_neighbours'": 0.1}, "undoped_gap_eV": 2.964, "gap_change_eV": 0.041, "conduction_edge": {"shift_eV": 0.041, "weight_kept_percent": 99, "on_the_dopant_percent": 0.4, "minority_spin_over_majority_eV": 0.007}, "valence_edge": {"shift_eV": 0.0, "weight_kept_percent": 99, "on_the_dopant_percent": 4.9, "split_in_the_majority_spin_between": [{"shift_eV": -0.02, "weight_percent": 74}, {"shift_eV": 0.053, "weight_percent": 23}], "minority_spin_over_majority_eV": 0.01}, "gap_between_the_cell's_filled_and_empty_bands_at_the_k_points_run_eV": 0.844, "conduction_band_at_the_level_that_one_electron_for_each_dopant_would_reach": {"slope_over_the_undoped_band's": 0.98, "with_only_the_seven_nearest_put_down_to_the_array": 0.98, "with_the_array's_own_slowing": 0.98, "weight_kept_percent": 98, "on_the_dopant_percent": 1.1, "mostly_in_its_shell": "d", "on_the_replaced_atom_when_undoped_percent": 0.9}, "scattering_potential_for_electrons_eV_ang3": 27.0, "impurity_bands_in_the_gap": [{"spin": "majority", "mean_eV": 0.05, "range_eV": [0.04, 0.06], "filled_percent": 100, "on_the_dopant_percent": 26, "on_its_neighbours_percent": 30, "can_hold_electrons": 1}, {"spin": "majority", "mean_eV": 1.82, "range_eV": [1.82, 1.83], "filled_percent": 100, "on_the_dopant_percent": 60, "on_its_neighbours_percent": 32, "can_hold_electrons": 1}, {"spin": "majority", "mean_eV": 2.68, "range_eV": [2.67, 2.68], "filled_percent": 0, "on_the_dopant_percent": 65, "on_its_neighbours_percent": 26, "can_hold_electrons": 1}], "dopant's_own_levels": [{"shell": "d", "lies": "in the gap", "spin": "majority", "mean_eV": 1.82, "range_eV": [1.82, 1.83], "filled_percent": 100, "on_the_dopant_percent": 60}, {"shell": "d", "lies": "in the gap", "spin": "majority", "mean_eV": 2.68, "range_eV": [2.67, 2.68], "filled_percent": 0, "on_the_dopant_percent": 65}, {"shell": "d", "lies": "in the conduction band", "spin": "minority", "mean_eV": 4.27, "range_eV": [4.16, 4.4], "filled_percent": 0, "on_the_dopant_percent": 82}, {"shell": "d", "lies": "in the conduction band", "spin": "minority", "mean_eV": 4.87, "range_eV": [4.72, 4.93], "filled_percent": 0, "on_the_dopant_percent": 60}, {"shell": "d", "lies": "in the conduction band", "spin": "minority", "mean_eV": 5.66, "range_eV": [5.38, 5.88], "filled_percent": 0, "on_the_dopant_percent": 53}], "energies_looked_at_eV": [-1.2, 6.5], "notes": ["The cell's own gap is narrower than that between these edges, since other states lie between them."]}, "TASK, a meta-GGA made for band gaps": {"k_mesh": "3×3×3, through Γ", "spin": "It was started with a moment, and the array's moments are all parallel. An edge's level is the two spins' mean.", "outcome": "It gives no free carriers.", "moment_bohr_magnetons": {"cell": 4.0, "in_the_dopant's_sphere": 3.86, "in_its_neighbours'": -0.06}, "undoped_gap_eV": 4.06, "conduction_edge": {"shift_eV": 0.04, "weight_kept_percent": 99, "on_the_dopant_percent": 0.2, "minority_spin_over_majority_eV": 0.012}, "valence_edge": {"note": "It isn't well defined, since the dopant spreads its weight over levels that lie well apart.", "split_in_the_majority_spin_between": [{"shift_eV": -0.019, "weight_percent": 72}, {"shift_eV": 0.059, "weight_percent": 24}]}, "gap_between_the_cell's_filled_and_empty_bands_at_the_k_points_run_eV": 0.678, "conduction_band_at_the_level_that_one_electron_for_each_dopant_would_reach": {"slope_over_the_undoped_band's": 0.98, "with_only_the_seven_nearest_put_down_to_the_array": 0.98, "with_the_array's_own_slowing": 0.98, "weight_kept_percent": 98, "on_the_dopant_percent": 1.2, "mostly_in_its_shell": "d", "on_the_replaced_atom_when_undoped_percent": 0.9}, "scattering_potential_for_electrons_eV_ang3": 29.0, "impurity_bands_in_the_gap": [{"spin": "majority", "mean_eV": 0.06, "range_eV": [0.05, 0.07], "filled_percent": 100, "on_the_dopant_percent": 23, "on_its_neighbours_percent": 32, "can_hold_electrons": 1}, {"spin": "majority", "mean_eV": 1.73, "range_eV": [1.73, 1.74], "filled_percent": 100, "on_the_dopant_percent": 56, "on_its_neighbours_percent": 36, "can_hold_electrons": 1}, {"spin": "majority", "mean_eV": 2.42, "range_eV": [2.42, 2.43], "filled_percent": 0, "on_the_dopant_percent": 61, "on_its_neighbours_percent": 31, "can_hold_electrons": 1}], "dopant's_own_levels": [{"shell": "d", "lies": "in the gap", "spin": "majority", "mean_eV": 1.73, "range_eV": [1.73, 1.74], "filled_percent": 100, "on_the_dopant_percent": 56}, {"shell": "d", "lies": "in the gap", "spin": "majority", "mean_eV": 2.42, "range_eV": [2.42, 2.43], "filled_percent": 0, "on_the_dopant_percent": 61}, {"shell": "d", "lies": "in the conduction band", "spin": "minority", "mean_eV": 5.22, "range_eV": [5.09, 5.4], "filled_percent": 0, "on_the_dopant_percent": 86}, {"shell": "d", "lies": "in the conduction band", "spin": "minority", "mean_eV": 5.85, "range_eV": [5.73, 5.93], "filled_percent": 0, "on_the_dopant_percent": 61}, {"shell": "d", "lies": "in the conduction band", "spin": "minority", "mean_eV": 6.54, "range_eV": [6.36, 6.79], "filled_percent": 0, "on_the_dopant_percent": 56}], "energies_looked_at_eV": [-1.2, 7.6]}, "LAK, a meta-GGA made for gaps and bonding": {"k_mesh": "3×3×3, through Γ", "spin": "It was started with a moment, and the array's moments are all parallel. An edge's level is the two spins' mean.", "outcome": "It gives no free carriers.", "moment_bohr_magnetons": {"cell": 4.0, "in_the_dopant's_sphere": 3.7, "in_its_neighbours'": 0.12}, "undoped_gap_eV": 3.245, "gap_change_eV": 0.04, "conduction_edge": {"shift_eV": 0.041, "weight_kept_percent": 99, "on_the_dopant_percent": 0.4, "minority_spin_over_majority_eV": 0.006}, "valence_edge": {"shift_eV": 0.0, "weight_kept_percent": 99, "on_the_dopant_percent": 5.4, "split_in_the_majority_spin_between": [{"shift_eV": -0.033, "weight_percent": 47}, {"shift_eV": 0.026, "weight_percent": 51}], "minority_spin_over_majority_eV": 0.01}, "gap_between_the_cell's_filled_and_empty_bands_at_the_k_points_run_eV": 1.035, "conduction_band_at_the_level_that_one_electron_for_each_dopant_would_reach": {"slope_over_the_undoped_band's": 0.98, "with_only_the_seven_nearest_put_down_to_the_array": 0.98, "with_the_array's_own_slowing": 0.98, "weight_kept_percent": 98, "on_the_dopant_percent": 1.1, "mostly_in_its_shell": "d", "on_the_replaced_atom_when_undoped_percent": 0.9}, "scattering_potential_for_electrons_eV_ang3": 26.0, "impurity_bands_in_the_gap": [{"spin": "majority", "mean_eV": 1.75, "range_eV": [1.75, 1.76], "filled_percent": 100, "on_the_dopant_percent": 59, "on_its_neighbours_percent": 33, "can_hold_electrons": 1}, {"spin": "majority", "mean_eV": 2.8, "range_eV": [2.8, 2.8], "filled_percent": 0, "on_the_dopant_percent": 66, "on_its_neighbours_percent": 26, "can_hold_electrons": 1}], "dopant's_own_levels": [{"shell": "d", "lies": "in the gap", "spin": "majority", "mean_eV": 1.75, "range_eV": [1.75, 1.76], "filled_percent": 100, "on_the_dopant_percent": 59}, {"shell": "d", "lies": "in the gap", "spin": "majority", "mean_eV": 2.8, "range_eV": [2.8, 2.8], "filled_percent": 0, "on_the_dopant_percent": 66}, {"shell": "d", "lies": "in the conduction band", "spin": "minority", "mean_eV": 4.55, "range_eV": [4.42, 4.72], "filled_percent": 0, "on_the_dopant_percent": 80}, {"shell": "d", "lies": "in the conduction band", "spin": "minority", "mean_eV": 5.28, "range_eV": [5.17, 5.35], "filled_percent": 0, "on_the_dopant_percent": 61}, {"shell": "d", "lies": "in the conduction band", "spin": "minority", "mean_eV": 6.02, "range_eV": [5.67, 6.22], "filled_percent": 0, "on_the_dopant_percent": 53}], "energies_looked_at_eV": [-1.2, 6.8], "notes": ["The cell's own gap is narrower than that between these edges, since other states lie between them."]}, "no_result": {"HSE06": "It wasn't run in this cell."}, "agreement": "The methods agree on the number of free carriers. At the undoped lattice the gap widens in r²SCAN and LAK."}, "run_times": ["PBEsol relaxation of a doped cell in VASP, 28 runs (30 to 60 atoms): 47 to 2,423 s each on 8 vCPUs (AMD EPYC, Intel Xeon).", "r²SCAN relaxation of a doped cell in VASP, 14 runs (30 to 150 atoms): 743 to 19,643 s each on 32 vCPUs (AMD EPYC, Intel Xeon).", "r²SCAN bands of the doped cell in VASP (150 atoms): 6,849 s on 32 vCPUs (AMD EPYC).", "r²SCAN bands of the undoped cell in VASP (150 atoms): 3,555 s on 32 vCPUs (AMD EPYC).", "TASK bands of the doped cell in VASP (150 atoms): 6,918 s on 32 vCPUs (AMD EPYC).", "TASK bands of the undoped cell in VASP (150 atoms): 3,076 s on 32 vCPUs (Intel Xeon).", "LAK bands of the doped cell in VASP (150 atoms): 6,100 s on 32 vCPUs (AMD EPYC).", "LAK bands of the undoped cell in VASP (150 atoms): 3,774 s on 32 vCPUs (AMD EPYC).", "r²SCAN stress of the doped cell in VASP (150 atoms): 9,583 s on 32 vCPUs (Intel Xeon).", "r²SCAN stress of the undoped cell in VASP (150 atoms): 4,655 s on 32 vCPUs (AMD EPYC)."]}